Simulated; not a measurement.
{"series": "Ions by the loss of NH2 from Si(NH2)3X, in the gas", "what_changes": "the ligand X", "about": "These values are gathered from the members' own records, and the series may have further members that aren't given here. A pair of members is compared in the methods that have both. The methods disagree on it if two put it in opposite orders, each by more than any stated margin, and it's otherwise too close to tell if one is within that margin. Signs are counted likewise. A percentage is null where the mean size is within the margin. Agreement between methods doesn't show that they're right.", "quantities": [{"quantity": "the threshold at 0 K of dissociative attachment, with the electron on what is lost, in eV", "methods_and_checks": ["A threshold is the least energy that an electron has to bring for the parts at rest, with no barrier or resonance calculated, and a negative one means that the step gives out energy. Single points in PySCF, in a triple-zeta basis with diffuse functions (quadruple zeta for CCSD(T)), on ωB97X-D3(BJ) structures, with a shared spin–orbit shift and, unless the value is vertical, zero-point energy. A member may never have been made. Each ion has the lowest form that any start reached. Other isomers weren't searched for, and may lie lower. Thresholds of attachment aren't checked against measurements."], "members": [{"member": "e⁻ + SiH(NH2)3 → SiH(NH2)2 + NH2⁻ (X = H)", "ωB97M-V": 4.12, "PBE0-D3(BJ)": 3.99, "r²SCAN-D4": 3.89, "B2GP-PLYP-D3(BJ)": 4.03, "CCSD(T)": 4.03}, {"member": "e⁻ + SiMe(NH2)3 → SiMe(NH2)2 + NH2⁻ (X = Me)", "ωB97M-V": 4.17, "PBE0-D3(BJ)": 4.02, "r²SCAN-D4": 3.93, "B2GP-PLYP-D3(BJ)": 4.06, "CCSD(T)": 4.07}, {"member": "e⁻ + SiF(NH2)3 → SiF(NH2)2 + NH2⁻ (X = F)", "ωB97M-V": 4.3, "PBE0-D3(BJ)": 4.15, "r²SCAN-D4": 4.05, "B2GP-PLYP-D3(BJ)": 4.19, "CCSD(T)": 4.2}, {"member": "e⁻ + SiCl(NH2)3 → SiCl(NH2)2 + NH2⁻ (X = Cl)", "ωB97M-V": 4.17, "PBE0-D3(BJ)": 4.02, "r²SCAN-D4": 3.91, "B2GP-PLYP-D3(BJ)": 4.06, "CCSD(T)": 4.07}, {"member": "e⁻ + Si(NH2)4 → Si(NH2)3 + NH2⁻ (X = NH2, amido)", "ωB97M-V": 4.25, "PBE0-D3(BJ)": 4.1, "r²SCAN-D4": 4.0, "B2GP-PLYP-D3(BJ)": 4.15, "CCSD(T)": 4.16}], "agreement": {"margin": 0.05, "all methods": {"on_each_member's_sign": {"agree": 5, "disagree": 0}, "on_each_pair's_order": {"agree": 6, "disagree": 0, "too_close_to_tell": 4}}, "PBE0-D3(BJ) against ωB97M-V": {"on_each_member's_sign": {"agree": 5, "disagree": 0}, "on_each_pair's_order": {"agree": 6, "disagree": 0, "too_close_to_tell": 4}, "mean_difference": -0.146, "mean_absolute_difference_as_percent_of_the_mean_size": 3.5, "mean_absolute_difference_in_changes_between_members_as_percent_of_their_mean_size": 9.1}, "r²SCAN-D4 against ωB97M-V": {"on_each_member's_sign": {"agree": 5, "disagree": 0}, "on_each_pair's_order": {"agree": 6, "disagree": 0, "too_close_to_tell": 4}, "mean_difference": -0.246, "mean_absolute_difference_as_percent_of_the_mean_size": 5.9, "mean_absolute_difference_in_changes_between_members_as_percent_of_their_mean_size": 15.9}, "B2GP-PLYP-D3(BJ) against ωB97M-V": {"on_each_member's_sign": {"agree": 5, "disagree": 0}, "on_each_pair's_order": {"agree": 6, "disagree": 0, "too_close_to_tell": 4}, "mean_difference": -0.104, "mean_absolute_difference_as_percent_of_the_mean_size": 2.5, "mean_absolute_difference_in_changes_between_members_as_percent_of_their_mean_size": 11.4}, "CCSD(T) against ωB97M-V": {"on_each_member's_sign": {"agree": 5, "disagree": 0}, "on_each_pair's_order": {"agree": 6, "disagree": 0, "too_close_to_tell": 4}, "mean_difference": -0.096, "mean_absolute_difference_as_percent_of_the_mean_size": 2.3, "mean_absolute_difference_in_changes_between_members_as_percent_of_their_mean_size": 6.8}}}, {"quantity": "the threshold at 0 K of dissociative ionisation, in eV", "methods_and_checks": ["A threshold is the least energy that an electron has to bring for the parts at rest, with no barrier or resonance calculated, and a negative one means that the step gives out energy. Single points in PySCF, in a triple-zeta basis with diffuse functions (quadruple zeta for CCSD(T)), on ωB97X-D3(BJ) structures, with a shared spin–orbit shift and, unless the value is vertical, zero-point energy. A member may never have been made. Each ion has the lowest form that any start reached. Other isomers weren't searched for, and may lie lower. The check that follows covers only the members that are marked as within it. On 16 measured thresholds of dissociative ionisation (of halomethanes, three hydrides and three carbonyls), ωB97M-V is off by a mean of 0.25 eV (2.1%), which passes the limit of 3% that was set beforehand, as do its trends."], "members": [{"member": "e⁻ + SiH(NH2)3 → SiH(NH2)2⁺ + NH2 + 2 e⁻ (X = H)", "ωB97M-V": 10.52, "PBE0-D3(BJ)": 10.46, "r²SCAN-D4": 10.39, "B2GP-PLYP-D3(BJ)": 10.48, "CCSD(T)": 10.59}, {"member": "e⁻ + SiMe(NH2)3 → SiMe(NH2)2⁺ + NH2 + 2 e⁻ (X = Me)", "ωB97M-V": 10.12, "PBE0-D3(BJ)": 10.04, "r²SCAN-D4": 9.98, "B2GP-PLYP-D3(BJ)": 10.08, "CCSD(T)": 10.22}, {"member": "e⁻ + SiF(NH2)3 → SiF(NH2)2⁺ + NH2 + 2 e⁻ (X = F)", "ωB97M-V": 11.18, "PBE0-D3(BJ)": 11.11, "r²SCAN-D4": 11.03, "B2GP-PLYP-D3(BJ)": 11.13, "CCSD(T)": 11.24}, {"member": "e⁻ + SiCl(NH2)3 → SiCl(NH2)2⁺ + NH2 + 2 e⁻ (X = Cl)", "ωB97M-V": 10.89, "PBE0-D3(BJ)": 10.82, "r²SCAN-D4": 10.74, "B2GP-PLYP-D3(BJ)": 10.84, "CCSD(T)": 10.96}, {"member": "e⁻ + Si(NH2)4 → Si(NH2)3⁺ + NH2 + 2 e⁻ (X = NH2, amido)", "ωB97M-V": 10.15, "PBE0-D3(BJ)": 10.06, "r²SCAN-D4": 10.0, "B2GP-PLYP-D3(BJ)": 10.1, "CCSD(T)": 10.23}], "agreement": {"margin": 0.05, "all methods": {"on_each_member's_sign": {"agree": 5, "disagree": 0}, "on_each_pair's_order": {"agree": 9, "disagree": 0, "too_close_to_tell": 1}}, "PBE0-D3(BJ) against ωB97M-V": {"on_each_member's_sign": {"agree": 5, "disagree": 0}, "on_each_pair's_order": {"agree": 9, "disagree": 0, "too_close_to_tell": 1}, "mean_difference": -0.074, "mean_absolute_difference_as_percent_of_the_mean_size": 0.7, "mean_absolute_difference_in_changes_between_members_as_percent_of_their_mean_size": 2.4}, "r²SCAN-D4 against ωB97M-V": {"on_each_member's_sign": {"agree": 5, "disagree": 0}, "on_each_pair's_order": {"agree": 9, "disagree": 0, "too_close_to_tell": 1}, "mean_difference": -0.144, "mean_absolute_difference_as_percent_of_the_mean_size": 1.4, "mean_absolute_difference_in_changes_between_members_as_percent_of_their_mean_size": 1.7}, "B2GP-PLYP-D3(BJ) against ωB97M-V": {"on_each_member's_sign": {"agree": 5, "disagree": 0}, "on_each_pair's_order": {"agree": 9, "disagree": 0, "too_close_to_tell": 1}, "mean_difference": -0.046, "mean_absolute_difference_as_percent_of_the_mean_size": 0.4, "mean_absolute_difference_in_changes_between_members_as_percent_of_their_mean_size": 1.0}, "CCSD(T) against ωB97M-V": {"on_each_member's_sign": {"agree": 5, "disagree": 0}, "on_each_pair's_order": {"agree": 9, "disagree": 0, "too_close_to_tell": 1}, "mean_difference": 0.076, "mean_absolute_difference_as_percent_of_the_mean_size": 0.7, "mean_absolute_difference_in_changes_between_members_as_percent_of_their_mean_size": 3.1}}}, {"quantity": "the threshold at 0 K of dissociative attachment, with the electron on what remains, in eV", "methods_and_checks": ["A threshold is the least energy that an electron has to bring for the parts at rest, with no barrier or resonance calculated, and a negative one means that the step gives out energy. Single points in PySCF, in a triple-zeta basis with diffuse functions (quadruple zeta for CCSD(T)), on ωB97X-D3(BJ) structures, with a shared spin–orbit shift and, unless the value is vertical, zero-point energy. A member may never have been made. Each ion has the lowest form that any start reached. Other isomers weren't searched for, and may lie lower. Thresholds of attachment aren't checked against measurements."], "members": [{"member": "e⁻ + SiH(NH2)3 → SiH(NH2)2⁻ + NH2 (X = H)", "ωB97M-V": 3.92, "PBE0-D3(BJ)": 3.86, "r²SCAN-D4": 3.82, "B2GP-PLYP-D3(BJ)": 3.98, "CCSD(T)": 3.92}, {"member": "e⁻ + SiMe(NH2)3 → SiMe(NH2)2⁻ + NH2 (X = Me)", "ωB97M-V": 4.01, "PBE0-D3(BJ)": 3.95, "r²SCAN-D4": 3.9, "B2GP-PLYP-D3(BJ)": 4.04, "CCSD(T)": 3.97}, {"member": "e⁻ + SiF(NH2)3 → SiF(NH2)2⁻ + NH2 (X = F)", "ωB97M-V": 3.73, "PBE0-D3(BJ)": 3.7, "r²SCAN-D4": 3.68, "B2GP-PLYP-D3(BJ)": 3.8, "CCSD(T)": 3.77}, {"member": "e⁻ + SiCl(NH2)3 → SiCl(NH2)2⁻ + NH2 (X = Cl)", "ωB97M-V": 3.17, "PBE0-D3(BJ)": 3.14, "r²SCAN-D4": 3.11, "B2GP-PLYP-D3(BJ)": 3.23, "CCSD(T)": 3.2}, {"member": "e⁻ + Si(NH2)4 → Si(NH2)3⁻ + NH2 (X = NH2, amido)", "ωB97M-V": 4.11, "PBE0-D3(BJ)": 4.04, "r²SCAN-D4": 3.98, "B2GP-PLYP-D3(BJ)": 4.13, "CCSD(T)": 4.08}], "agreement": {"margin": 0.05, "all methods": {"on_each_member's_sign": {"agree": 5, "disagree": 0}, "on_each_pair's_order": {"agree": 9, "disagree": 0, "too_close_to_tell": 1}}, "PBE0-D3(BJ) against ωB97M-V": {"on_each_member's_sign": {"agree": 5, "disagree": 0}, "on_each_pair's_order": {"agree": 10, "disagree": 0}, "mean_difference": -0.05, "mean_absolute_difference_as_percent_of_the_mean_size": 1.3, "mean_absolute_difference_in_changes_between_members_as_percent_of_their_mean_size": 5.1}, "r²SCAN-D4 against ωB97M-V": {"on_each_member's_sign": {"agree": 5, "disagree": 0}, "on_each_pair's_order": {"agree": 10, "disagree": 0}, "mean_difference": -0.09, "mean_absolute_difference_as_percent_of_the_mean_size": 2.4, "mean_absolute_difference_in_changes_between_members_as_percent_of_their_mean_size": 9.7}, "B2GP-PLYP-D3(BJ) against ωB97M-V": {"on_each_member's_sign": {"agree": 5, "disagree": 0}, "on_each_pair's_order": {"agree": 10, "disagree": 0}, "mean_difference": 0.048, "mean_absolute_difference_as_percent_of_the_mean_size": 1.3, "mean_absolute_difference_in_changes_between_members_as_percent_of_their_mean_size": 6.0}, "CCSD(T) against ωB97M-V": {"on_each_member's_sign": {"agree": 5, "disagree": 0}, "on_each_pair's_order": {"agree": 9, "disagree": 0, "too_close_to_tell": 1}, "mean_difference": 0.0, "mean_absolute_difference_as_percent_of_the_mean_size": 0.7, "mean_absolute_difference_in_changes_between_members_as_percent_of_their_mean_size": 10.2}}}]}